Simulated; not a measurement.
{"formula": "Y(CN2)F", "space_group": "P2_1/m", "property": "point defect", "of": {"defect": "N on F's site"}, "method": {"name": "HSE06 supercell at one k-point, with the atoms held where r²SCAN left them after a search in PBEsol, and corrected for its size", "program": "VASP 6.6.1, with our DFT code for the band gap and the permittivities, and pydefect 0.10.1 for the correction"}, "notes": ["Charges from +2 to −2 were calculated, in a supercell of 80 atoms whose images lie 10.5 Å apart. There, at one mean-value k-point, away from Γ, VASP relaxed 16 defect structures with PBEsol, and then, with r²SCAN, the best at each charge that the defect held. A relaxation stops, often at its first step in the second functional, once it is predicted to gain under 4 meV more in the first or 8 meV in the second, and that gain is counted. One that runs out of steps may have up to 50 meV left. The size correction (after Kumagai and Oba) uses a static permittivity of 8.2 to 13.9 by axis.", "Only the nearest neighbours are listed, so longer bonds may be left out.", "The remaining notes are on the crystal's structure and ground state.", "The gap in r²SCAN is typically 20 to 30% too narrow, by our tests."], "caution": "Some of these results are doubtful; see the notes after them.", "structure": {"cell": {"a": 5.421, "b": 3.504, "c": 6.452, "beta": 97.38}, "sites": [["Y", "2e", 0.1443, 0.25, 0.2687], ["C", "2e", 0.3517, 0.25, 0.8318], ["N", "2e", 0.1381, 0.25, 0.8803], ["N", "2e", 0.5595, 0.25, 0.7831], ["F", "2e", 0.8346, 0.25, 0.4867]], "relaxed_in": "r²SCAN", "starting_structure": "a calculated one from the Alexandria database"}, "values": {"host_band_gap_eV": 4.56, "stable_charges": [2, 1, 0, -1, -2], "transition_levels": [{"charges": "+2/+1", "above_valence_band_eV": 0.07, "below_conduction_band_eV": 4.49}, {"charges": "+1/0", "above_valence_band_eV": 1.43, "below_conduction_band_eV": 3.13}, {"charges": "0/-1", "above_valence_band_eV": 2.6, "below_conduction_band_eV": 1.96}, {"charges": "-1/-2", "above_valence_band_eV": 2.76, "below_conduction_band_eV": 1.8}]}, "ground_state": {"method": "r²SCAN", "program": "our DFT code", "energy_above_hull_meV_per_atom": 12, "magnetic_order": "none"}, "notes_on_the_results": {"notes": ["VASP then ran HSE06 on five of the defect's structures and on the perfect cell, with the atoms held. Those are the states that were stable in r²SCAN or might become so, and the hybrid hasn't tested any other charge. The valence-band top is the perfect cell's highest level, moved by r²SCAN's step from its k-point to the true top, and the gap of 4.6 eV is HSE06's by our DFT code.", "As the Fermi level rises through the gap, the defect's charge goes from +2 to +1, then 0, then −1, then −2. (+2/+1) lies 0.07 eV above the valence-band top and 4.49 eV below the conduction-band bottom. (+1/0) lies 1.43 eV above the valence-band top and 3.13 eV below the conduction-band bottom. (0/−1) lies 2.60 eV above the valence-band top and 1.96 eV below the conduction-band bottom. (−1/−2) lies 2.76 eV above the valence-band top and 1.80 eV below the conduction-band bottom.", "Counting from the valence-band top, the study from r²SCAN's energies, in the same gap, has (+2/+1) at 0.12 eV; (+1/0) at 1.39 eV; (0/−1) at 2.42 eV; (−1/−2) at 2.74 eV.", "At a charge of −2, it has 3 Y at 2.15 Å, 1 N at 2.71 Å and 2 C at 2.86 Å, where F had 3 Y at 2.32 to 2.35 Å, 2 F at 2.50 Å, 1 N at 2.57 Å and 2 C at 2.79 Å (of which 2 F are now 2.71 Å away). At a charge of −1, with one unpaired electron and 82% of the atoms' spin on one N, it has 3 Y at 2.26 Å, 2 F at 2.61 Å, 1 N at 2.66 Å and 2 C at 2.84 Å, where F had 3 Y at 2.32 to 2.35 Å, 2 F at 2.50 Å, 1 N at 2.57 Å and 2 C at 2.79 Å. At a charge of 0, it has 1 N at 1.49 Å and 2 Y at 2.33 Å, where F had 3 Y at 2.32 to 2.35 Å, 2 F at 2.50 Å, 1 N at 2.57 Å and 2 C at 2.79 Å (of which 1 Y is now 3.72 Å away, 2 C are now 3.15 Å away and 2 F are now 3.20 Å away), and lies 1.3 Å off the site. At a charge of +1, with one unpaired electron and 66% of the atoms' spin on one N, it has 1 N at 1.40 Å and 2 Y at 2.54 Å, where F had 3 Y at 2.32 to 2.35 Å, 2 F at 2.50 Å, 1 N at 2.57 Å and 2 C at 2.79 Å (of which 1 Y is now 3.84 Å away, 2 C are now 3.11 Å away and 2 F are now 3.33 Å away), and lies 1.4 Å off the site. At a charge of +2, it has 1 N at 1.30 Å and 2 C at 2.96 Å, where F had 3 Y at 2.32 to 2.35 Å, 2 F at 2.50 Å, 1 N at 2.57 Å and 2 C at 2.79 Å (of which 3 Y are now 2.79 to 3.89 Å away and 2 F are now 3.43 Å away), and lies 1.5 Å off the site.", "At a charge of +2, HSE06 leaves a force of 1.4 eV/Å, net of any in the perfect cell, on an atom, so that state might gain up to some tenths of an eV by relaxing.", "That near the valence-band top, and at so high a charge, (+2/+1) may not lie in the gap at all, given the error of the correction for the cell's size.", "The charge −1 is stable by only 0.08 eV, which is within this method's error, so it may not be stable at all. In the study in r²SCAN, the last hole at a charge of +2 is bound hardly more deeply, if at all, than one that traps itself in the perfect crystal, which gains 0.30 eV with its self-interaction avoided. So it may belong or pass to the host, and that charge may not be stable. HSE06 often makes so wide a gap too narrow, by a few tenths of an eV or, in the widest, by over 2 eV, so levels may lie further from one edge or both than is given, and one just inside the true gap may be missed."], "on_the_method": {"known_error": "This sort of defect wasn't checked systematically, but donors' levels deeper than 0.1 eV were 0.3 eV from measured ones on average, and anion vacancies' 0.5 eV."}}, "run_times": {"this_property": ["Our DFT code, r²SCAN single point (10 atoms, 80 k-points): 6 s on 4 vCPUs (Intel Xeon).", "Our DFT code, HSE06 single point with band energies (10 atoms, 48 k-points, bands at 1 k-point): 19 s on 16 vCPUs (AMD EPYC).", "Our DFT code, r²SCAN single point with band energies (10 atoms, 160 k-points, bands at 4 k-points): 9 s on 4 vCPUs (Intel Xeon).", "Our DFT code, r²SCAN DFPT Γ-point phonons, permittivity and Born charges with their ground state (10 atoms, 80 k-points, further k-points of its own for the field's response): 14 s on 16 vCPUs (AMD EPYC).", "pydefect, finite-size charge corrections, 21 runs: 1 to 4 s each on 4 vCPUs, summing to 60 s.", "Its runs, timed or not, include those on the perfect crystal, and the semilocal search for the defect's structures."]}}